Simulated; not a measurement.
{"formula": "Sc8IrSn2", "space_group": "C2/m", "property": "relaxed structure and formation energy", "method": {"name": "r²SCAN", "program": "dft", "known_error": "On alloys and other crystals with few anions or none in our tests, it missed measured formation enthalpies by 0.05 eV per atom and volumes by 1.5% on average. Its competing phases and elements may have used any of our builds. Put on one zero, their energies agreed within 0.13 meV per atom in nine of ten, but about one magnetic run in fifty ended in another state."}, "notes": ["A learned potential took the relaxation's first steps, and DFT finished it. No distortion of lower symmetry was looked for, except any that an order of spins or orbitals brings, so the crystal may be unstable against one.", "The values with spin–orbit coupling rest on a further run, with no atom moved and the spins started along c. All the others leave it out.", "The hull is built from a list of measured and predicted phases of these elements, in the same method. Most of those were relaxed by a learned potential and then loosely by DFT, which in a few left the potential's cell as it was.", "In our tests the cohesive energies of 22 transition metals missed by 0.4 eV per atom on average, and a compound carries its elements' errors in proportion.", "The states at the Fermi level are averaged over about 0.1 eV.", "A label such as Sc1 counts that element's sites, in the structure's order.", "The formation energy is relative to hcp Sc (ferromagnetic in r²SCAN, unlike the real metal; the moments lower that metal by about 40 meV per Sc atom), fcc Ir and grey Sn.", "Our list of phases has no other structure of this formula, so none was compared.", "r²SCAN puts grey tin, the reference for Sn, about 0.1 eV per atom too far below white tin, the metal (against the real difference in Mehl et al., arXiv:2010.07168). So a metal's formation energy can be about 0.1 eV too high for each Sn atom, as our fit to measured intermetallics also finds, with a wide scatter. That changes its energy above the hull only where elemental Sn is a competing phase."], "caution": "Some of these results are doubtful; see the notes after them.", "structure": {"cell": {"a": 18.21, "b": 4.696, "c": 6.155, "beta": 107.09}, "sites": [["Sc", "4i", 0.0882, 0, 0.458], ["Sc", "4i", 0.1456, 0, 0.0098], ["Sc", "4i", 0.2771, 0, 0.6757], ["Sc", "4i", 0.479, 0, 0.209], ["Ir", "2a", 0, 0, 0], ["Sn", "4i", 0.3213, 0, 0.249]], "relaxed_in": "r²SCAN", "before_relaxation": {"source": "a calculated one from the Alexandria database", "space_group": "C2/m", "cell": {"a": 18.159, "b": 4.709, "c": 6.156, "beta": 106.98}, "sites": [["Sc", "4i", 0.0887, 0, 0.4583], ["Sc", "4i", 0.1457, 0, 0.0046], ["Sc", "4i", 0.2786, 0, 0.68], ["Sc", "4i", 0.4795, 0, 0.2123], ["Ir", "2a", 0, 0, 0], ["Sn", "4i", 0.3205, 0, 0.249]]}}, "values": {"formation_energy_eV_per_atom": -0.528, "energy_above_hull_meV_per_atom": 96, "cohesive_energy_eV_per_atom": 4.7, "band_gap_eV": 0.0, "states_at_fermi_level_per_eV_per_atom": 0.71, "unenhanced_sommerfeld_coefficient_mJ_per_K2_per_mol_of_atoms": 1.67, "density_g_per_cm3": 5.21, "volume_Å3_per_atom": 22.87, "magnetic_order": "antiferromagnetic", "kind_of_order_is_decided_in_this_method": true, "net_moment_μB_per_formula_unit": 0.0, "formation_energy_with_spin_orbit_eV_per_atom": -0.527, "band_gap_with_spin_orbit_eV": 0.0, "states_at_fermi_level_with_spin_orbit_per_eV_per_atom": 0.71, "dimensions_of_bonding": 3, "is_polar": false, "nearest_neighbours_Å": {"Sc–Ir": 2.63, "Sc–Sn": 2.95}, "neighbours": {"Sc1": "1 Ir at 2.81 Å, 2 Sn at 3.12 Å and 10 Sc at 3.17 to 3.66 Å", "Sc2": "1 Ir at 2.63 Å, 3 Sn (2 at 3.00 and 1 at 3.10 Å) and 7 Sc at 3.10 to 3.59 Å", "Sc3": "4 Sn (1 at 2.96, 2 at 3.07 and 1 at 3.38 Å) and 8 Sc at 3.10 to 3.66 Å", "Sc4": "2 Ir at 2.76 Å, 8 Sc at 2.89 to 3.56 Å and 1 Sn at 2.95 Å", "Ir": "8 Sc (2 at 2.63, 4 at 2.76 and 2 at 2.81 Å) [cube]", "Sn": "10 Sc at 2.95 to 3.38 Å"}, "lowest_mixture_of_other_formulas": [{"formula": "Sc3Sn", "space_group": "P6_3/mmc", "share_of_atoms": 0.523, "formation_energy_eV_per_atom": -0.509, "structure_is_from": "the Materials Project"}, {"formula": "Sc11Ir4", "space_group": "Fm-3m", "share_of_atoms": 0.341, "formation_energy_eV_per_atom": -0.746, "structure_is_from": "the Materials Project"}, {"formula": "Sc5Sn3", "space_group": "P6_3/mcm", "share_of_atoms": 0.136, "formation_energy_eV_per_atom": -0.753, "structure_is_from": "the Materials Project"}], "energy_above_that_mixture_meV_per_atom": 96}, "notes_on_the_results": {"notes": ["DFT often gives a metal weak moments that the real one lacks, so this one's may not be real."]}, "run_times": {"relaxation_and_ground_state": ["The learned potential PET-MAD, first guess at the structure, which DFT may not use (11 atoms): 11 s on 4 vCPUs (AMD EPYC).", "r²SCAN single point, 2 runs (11 atoms): 23 s (120 k-points, light settings) and 27 s (36 k-points, spin-polarised) on 4 vCPUs (Intel Xeon).", "r²SCAN single point, 17 runs (spin-polarised): from 12 s (11 atoms, 120 k-points, light settings) to 1.8 min (22 atoms, 216 k-points) on 16 vCPUs, summing to 12 min.", "r²SCAN relaxation (11 atoms, 196 k-points, spin-polarised, 7 steps): 53 s on 16 vCPUs (AMD EPYC).", "r²SCAN single point with band energies (22 atoms, 216 k-points, bands at 138 k-points, spin-polarised): 2.5 min on 16 vCPUs (AMD EPYC).", "r²SCAN single point with density of states (22 atoms, 36 k-points, 288-point k-mesh for the density of states, spin-polarised): 60 s on 16 vCPUs (AMD EPYC).", "r²SCAN+SOC single point with density of states (22 atoms, 36 k-points, 288-point k-mesh for the density of states): 5.8 min on 16 vCPUs (Intel Xeon).", "Together these used 6.0 vCPU-hours."]}}